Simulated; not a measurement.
{"formula": "LaYBiI2", "space_group": "P3m1", "property": "relaxed structure and formation energy", "method": {"name": "r²SCAN+rVV10", "program": "our DFT code", "known_error": "On layered crystals in our tests, it missed measured formation enthalpies by 0.08 eV per atom and volumes by 1.9% on average. Its competing phases and elements may have used any of our builds. Put on one zero, their energies agreed within 0.13 meV per atom in nine of ten, but about one magnetic run in fifty ended in another state."}, "notes": ["The values with spin–orbit coupling rest on a further run, with no atom moved. All the others leave it out. In our tests on six compounds, our DFT code and VASP differed by 0.01 eV per atom on average in the coupling's effect on the formation energy.", "The hull is built from a list of measured and predicted phases of these elements, in the same method. Most of those were relaxed by a learned potential and then loosely by DFT, which in a few left the potential's cell as it was.", "In our tests the cohesive energies of 22 transition metals missed by 0.4 eV per atom on average, and a compound carries its elements' errors in proportion.", "Without spin–orbit coupling, which lowers free atoms of Tl, Pb, Bi and Po, the cohesive energy is too high.", "The states at the Fermi level are averaged over about 0.1 eV.", "A label such as I1 counts that element's sites, in the structure's order.", "Our list of phases has no other structure of this formula, so none was compared."], "values": {"formation_energy_eV_per_atom": -1.441, "energy_above_hull_meV_per_atom": 8, "cohesive_energy_eV_per_atom": 4.25, "band_gap_eV": 0.0, "states_at_fermi_level_per_eV_per_atom": 0.35, "unenhanced_sommerfeld_coefficient_mJ_per_K2_per_mol_of_atoms": 0.82, "density_g_per_cm3": 6.1, "volume_Å3_per_atom": 37.59, "magnetic_order": "none", "formation_energy_with_spin_orbit_eV_per_atom": -1.421, "band_gap_with_spin_orbit_eV": 0.0, "states_at_fermi_level_with_spin_orbit_per_eV_per_atom": 0.35, "dimensions_of_bonding": 2, "is_polar": true, "nearest_neighbours_Å": {"Y–Bi": 3.07, "Y–I": 3.18, "La–Bi": 3.22, "La–I": 3.29}, "neighbours": {"La": "3 Bi at 3.22 Å and 3 I at 3.29 Å", "Y": "3 Bi at 3.07 Å and 3 I at 3.18 Å", "Bi": "3 Y at 3.07 Å and 3 La at 3.22 Å", "I1": "3 Y at 3.18 Å", "I2": "3 La at 3.29 Å"}, "lowest_mixture_of_other_formulas": [{"formula": "LaI2", "space_group": "P6_3/mmc", "share_of_atoms": 0.6, "formation_energy_eV_per_atom": -1.654, "structure_is_by_analogy": true}, {"formula": "YBi", "space_group": "Fm-3m", "share_of_atoms": 0.4, "formation_energy_eV_per_atom": -1.141, "structure_is_from": "the Materials Project"}], "energy_above_that_mixture_meV_per_atom": 8}, "structure": {"cell": {"a": 4.463, "c": 10.897}, "sites": [["La", "1a", 0, 0, 0], ["Y", "1b", "1/3", "2/3", 0.3301], ["Bi", "1c", "2/3", "1/3", 0.1765], ["I", "1a", 0, 0, 0.5018], ["I", "1b", "1/3", "2/3", 0.8121]], "relaxed_in": "r²SCAN+rVV10", "before_relaxation": {"source": "a calculated one from the Open Quantum Materials Database", "space_group": "P3m1", "cell": {"a": 4.491, "c": 11.556}, "sites": [["La", "1a", 0, 0, 0], ["Y", "1b", "1/3", "2/3", 0.3115], ["Bi", "1c", "2/3", "1/3", 0.166], ["I", "1a", 0, 0, 0.4737], ["I", "1b", "1/3", "2/3", 0.8239]]}}, "notes_on_the_results": {"notes": ["DFT reaches this structure both by itself and after a learned potential has taken the relaxation's first steps. No distortion of lower symmetry was looked for, except any that an order of spins or orbitals brings, so the crystal may be unstable against one.", "Through its 3 I, La shares corners with 6 La (La–I–La 85°). Through its 3 I, Y shares corners with 6 Y (Y–I–Y 89°). That count leaves out Bi.", "The strongest bonds, judged by their lengths, form layers, and the shortest contact between those is I–I at 4.25 Å.", "The formation energy is relative to double hcp La, hcp Y (ferromagnetic in r²SCAN+rVV10, unlike the real metal; the moments lower that metal by about 40 meV per Y atom), rhombohedral Bi and solid I₂.", "The LaI₂ in the mixture lies 9 meV per atom below a measured form, which is in space group I4/mmm (COD 1529708).", "No lower state came from starting with parallel or opposed spins."]}, "run_times": {"relaxation_and_ground_state": ["The learned potential PET-MAD, first guess at the structure, which DFT may not use (5 atoms): 11 s on 4 vCPUs (Intel Xeon).", "Our DFT code, r²SCAN+rVV10 single point, 7 runs (5 atoms): from 12 s (243 k-points, light settings) to 23 s (243 k-points, spin-polarised, light settings) on 4 vCPUs (Intel Xeon), summing to 2.0 min.", "Our DFT code, r²SCAN+rVV10 single point, 3 runs (10 atoms, 128 k-points, spin-polarised, light settings): 18 to 25 s each on 16 vCPUs (Intel Xeon), summing to 67 s.", "Our DFT code, r²SCAN+rVV10 relaxation, 2 runs (5 atoms): 14 s (243 k-points, 7 steps) and 20 s (605 k-points, 5 steps) on 16 vCPUs (Intel Xeon).", "Our DFT code, r²SCAN+rVV10 relaxation (5 atoms, 72 k-points, 6 steps): 20 s on 4 vCPUs (Intel Xeon).", "Our DFT code, r²SCAN+rVV10 single point with band energies (5 atoms, 243 k-points, bands at 139 k-points): 11 s on 16 vCPUs (Intel Xeon).", "Our DFT code, r²SCAN+rVV10 single point with density of states (5 atoms, 144 k-points, 1,152-point k-mesh for the density of states): 15 s on 4 vCPUs (Intel Xeon).", "Our DFT code, r²SCAN+rVV10+SOC single point with density of states (5 atoms, 144 k-points, 1,152-point k-mesh for the density of states): 44 s on 16 vCPUs (Intel Xeon).", "Together these used 53 vCPU-minutes."]}}